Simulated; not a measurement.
{"formula": "LiLa4CuO8", "space_group": "Cmmm", "property": "effective masses", "method": {"name": "r²SCAN without spin–orbit coupling or phonons, as the bare bands' conductivity masses, averaged over each edge's carriers at 300 K", "program": "The DFT code and BoltzTraP2 26.3.1", "known_error": "We have no test on the edges of a gap that may lie between d levels, whose masses depend strongly on the functional."}, "notes": ["A carrier's mass is the harmonic mean over directions.", "The distance to the next band is the least at one k-point, among the states within 0.1 eV of the edge.", "Values are capped at 50 mₑ. A heavier mass is only rough, and the interpolation's noise can make it far too light.", "Coordinates of k are in the reciprocal axes of the conventional cell.", "The remaining notes are on the crystal's structure and ground state.", "In our tests on oxides and fluorides of Cu or Ag that is beyond divalent, the gap in r²SCAN was typically 45 to 65% narrower than HSE06's, which may itself be too wide."], "caution": "Some of these results are doubtful; see the notes after them.", "values": {"electron_mass_mₑ": 3.0, "electron_masses_by_direction_mₑ": {"along c": 1.9, "along a": 2.1, "along b": "over 50"}, "electron_density_of_states_mass_mₑ": 5.5, "effective_density_of_conduction_states_at_300_K_per_cm3": 3.2e+20, "conduction_bottom_at": "zone-boundary point k = (0.5, 0.5, 0.5)", "distance_to_the_next_conduction_band_eV": 2.98, "hole_mass_mₑ": 2.2, "hole_masses_by_direction_mₑ": {"along b": 0.89, "along a": 7.0, "along c": 8.1}, "hole_density_of_states_mass_mₑ": 4.8, "effective_density_of_valence_states_at_300_K_per_cm3": 2.6e+20, "valence_top_at": "near k = (0.17, 1, 0.5)", "distance_to_the_next_valence_band_eV": 0.58}, "structure": {"cell": {"a": 5.267, "b": 13.195, "c": 5.259}, "sites": [["Li", "2a", 0, 0, 0], ["La", "4i", 0, 0.3609, 0], ["La", "4j", 0, 0.1377, 0.5], ["Cu", "2c", 0.5, 0, 0.5], ["O", "4i", 0, 0.1785, 0], ["O", "4j", 0, 0.3149, 0.5], ["O", "8o", 0.2578, 0, 0.2561]], "relaxed_in": "r²SCAN", "starting_structure": "a measured one from the Crystallography Open Database"}, "ground_state": {"method": "r²SCAN", "program": "dft", "energy_above_hull_meV_per_atom": 0, "magnetic_order": "none"}, "notes_on_the_results": {"notes": ["Electrons, whose edge lies at the zone-boundary point k = (0.5, 0.5, 0.5): 1.92 mₑ along c, 2.09 along a and 83 along b, with a harmonic mean of 2.97. Their density-of-states mass, with all bands and valleys, is 5.50 mₑ. At the edge's own wavevector, the next band lies 3.38 eV higher. Among the states within 0.1 eV of the edge, that vertical distance falls to about 2.98 eV.", "The gap of these bands, 1.14 eV, is well under HSE06's with spin–orbit coupling, 2.64, but HSE06 can overstate the gaps of such compounds, so either may be the nearer.", "The remaining notes are on the crystal's structure and ground state.", "Learned potentials relaxed some other structures of this formula and put them higher, and DFT didn't calculate them, so one may still be lower."]}, "run_times": {"this_property": ["r²SCAN single point with band energies, 2 runs (14 atoms, 75 k-points): 10 s (bands at 2 k-points) and 17 s (bands at 62 k-points) on 4 vCPUs (AMD EPYC).", "r²SCAN single point with band energies, 4 runs (14 atoms, 75 k-points): from 10 s (bands at 252 k-points) to 13 s (bands at 320 k-points) on 16 vCPUs, summing to 47 s.", "BoltzTraP2, band interpolation and Boltzmann transport (14 atoms, 3 bands, 556 irreducible k-points): 4 s on 4 vCPUs (Intel Xeon).", "Together these used 15 vCPU-minutes."]}}